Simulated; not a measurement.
{"material": "amorphous La₀.₉Si₀.₁O₁.₅₅ on GaAs", "family": "amorphous insulators on silicon, germanium and other cubic channels", "design": {"channel": "GaAs", "host": "La", "guest": "Si", "share": 0.1, "nitrogen": 0}, "what": "one periodic stack of amorphous La₀.₉Si₀.₁O₁.₅₅ and GaAs(001), with two interfaces", "formula": "Ga48La42As40O85Si5", "method": "A stack is periodic, with two abrupt interfaces on GaAs(001), and has no native oxide, interlayer, hydrogen or fixed charge. Both of the channel's faces end in Ga. The insulator has just enough extra anions to take the electrons of the faces' cut bonds. The insulator was melted and quenched between the faces by the learned potential PET-MAD, with every mass set to 25 u, under restraints that keep the channel whole, its back bonds free of anions, the anions apart and the film unpolarised. Then r²SCAN relaxed it for up to about eight steps at one k-point, with the channel's inner planes held, and lined up the two sides by the potentials at their atoms. The insulator's edges are medians over 6 cells of the glass alone, which PET-MAD quenched and r²SCAN relaxed. They are from PBE0 with 1/ε∞ of exact exchange, in one snapshot of PET-MAD's zero-point and 300 K vibrations. The channel's edges are HSE06's at r²SCAN's lattice, with the valence edge raised as spin–orbit coupling raises r²SCAN's. The code is our DFT code, but for the channel's lattice and spin–orbit shift and the glass's ε∞, which are VASP's.", "check_against_measurements": {"summary": "This method failed its check, against internal photoemission from one group on 12 channels and photoemission from seven groups on silicon. Between channels, a change in the insulator's conduction edge over the channel's valence edge was 0.68 eV off (root mean square), where 0.5 was allowed and predicting no change gives 0.70. A change of insulator was 0.69 eV off for electrons, against 0.64, and 0.87 for holes, against 0.92. Without silica, both were about twice as far off as predicting no change. Against internal photoemission, the conduction edges of insulators other than silica lay 0.5 eV too low on silicon, on average, and 0.5 eV too high on germanium. Barriers for holes were 0.7 eV too high on average, and Al₂O₃'s and HfO₂'s on silicon 0.9 to 2.3 eV too high. Nine of the alloy channels weren't compared, SiGe among them. The channel's gap, which the barrier for electrons subtracts, is unchecked, as are the density, the permittivity and the bonds.", "properties": {}}, "caveats": ["The potential feels no long-range field, and it sets where the ions near the interface end up, and so the interface's dipole. Melting eight pairs again in r²SCAN moved their mean barriers by up to 0.7 eV, and the standard errors leave that out.", "A stack has a gap if r²SCAN gives it over 0.3 eV at its one k-point. The others are averaged in, and the mean is unsound if they are the majority.", "By our own rule, a cell is partly crystallised if its cations' strongest Bragg peak is over half a perfect crystal's. Glassy ones have 0.15 to 0.4 of it, and some lie between.", "The hybrid's gaps of these glasses can miss those of real films by about 2 eV either way. Silica's is 9.9 eV against a measured 8.9 (Afanas'ev and Stesmans, 2000)."], "against_photoemission": "This very pair wasn't compared. In the check's AlLaO₃ on GaAs, the insulator's conduction edge over the channel's valence edge is 0.48 eV above one group's measured value, and the barrier for holes is 0.13 eV below what follows from that group's gap of the insulator. This design may miss by another amount.", "this_stack": {"electron_barrier_ev": 2.499, "hole_barrier_ev": 1.711, "r2scan_gap_at_one_k_point_ev": 1.735}, "mean_of_all_stacks": {"electron_barrier_ev": 2.08, "hole_barrier_ev": 2.129, "percent_with_a_gap": 100.0}, "partly_crystallised": false, "strongest_bragg_peak_of_the_cations": 0.283, "mean_atom_of_the_channel_faces": {"bonds_to_insulator_anions": 1.875, "bonds_to_insulator_cations": 0.0, "bonds_along_the_face": 0.0, "share_with_under_four_bonds": 0.125}, "largest_force_left_ev_angstrom": 0.065, "quench_ps": 13.8, "structure_from_learned_potential": {"lattice_angstrom": [[11.336, 0.0, 0.0], [0.0, 11.336, 0.0], [0.0, 0.0, 33.605]], "sites_fractional": [["Ga", 0.9909, 0.0006, 0.4217], ["Ga", 0.3022, 0.2941, 0.413], ["Ga", 0.0351, 0.5109, 0.4194], ["Ga", 0.2413, 0.7422, 0.426], ["Ga", 0.5256, 0.0144, 0.4269], ["Ga", 0.7312, 0.2385, 0.4239], ["Ga", 0.4963, 0.4929, 0.4202], ["Ga", 0.782, 0.7876, 0.4295], ["As", 0.135, 0.373, 0.3775], ["As", 0.3822, 0.119, 0.3829], ["As", 0.129, 0.8789, 0.3826], ["As", 0.3795, 0.6335, 0.3818], ["As", 0.6286, 0.376, 0.3795], ["As", 0.8707, 0.1294, 0.3804], ["As", 0.6333, 0.8764, 0.3837], ["As", 0.8767, 0.6267, 0.3855], ["Ga", 0.9984, 0.247, 0.3373], ["Ga", 0.2495, 0.0004, 0.3383], ["Ga", 0.0017, 0.7512, 0.3397], ["Ga", 0.2567, 0.5079, 0.3368], ["Ga", 0.5028, 0.2502, 0.3375], ["Ga", 0.7511, 0.0019, 0.3378], ["Ga", 0.5052, 0.7535, 0.3387], ["Ga", 0.7536, 0.5042, 0.3386], ["As", 0.125, 0.125, 0.2952], ["As", 0.375, 0.375, 0.2952], ["As", 0.125, 0.625, 0.2952], ["As", 0.375, 0.875, 0.2952], ["As", 0.625, 0.125, 0.2952], ["As", 0.875, 0.375, 0.2952], ["As", 0.625, 0.625, 0.2952], ["As", 0.875, 0.875, 0.2952], ["Ga", 0.0, 0.0, 0.253], ["Ga", 0.25, 0.25, 0.253], ["Ga", 0.0, 0.5, 0.253], ["Ga", 0.25, 0.75, 0.253], ["Ga", 0.5, 0.0, 0.253], ["Ga", 0.75, 0.25, 0.253], ["Ga", 0.5, 0.5, 0.253], ["Ga", 0.75, 0.75, 0.253], ["As", 0.125, 0.375, 0.2108], ["As", 0.375, 0.125, 0.2108], ["As", 0.125, 0.875, 0.2108], ["As", 0.375, 0.625, 0.2108], ["As", 0.625, 0.375, 0.2108], ["As", 0.875, 0.125, 0.2108], ["As", 0.625, 0.875, 0.2108], ["As", 0.875, 0.625, 0.2108], ["Ga", 0.0, 0.25, 0.1687], ["Ga", 0.25, 0.0, 0.1687], ["Ga", 0.0, 0.75, 0.1687], ["Ga", 0.25, 0.5, 0.1687], ["Ga", 0.5, 0.25, 0.1687], ["Ga", 0.75, 0.0, 0.1687], ["Ga", 0.5, 0.75, 0.1687], ["Ga", 0.75, 0.5, 0.1687], ["As", 0.125, 0.125, 0.1265], ["As", 0.375, 0.375, 0.1265], ["As", 0.125, 0.625, 0.1265], ["As", 0.375, 0.875, 0.1265], ["As", 0.625, 0.125, 0.1265], ["As", 0.875, 0.375, 0.1265], ["As", 0.625, 0.625, 0.1265], ["As", 0.875, 0.875, 0.1265], ["Ga", 0.9952, 0.0018, 0.0839], ["Ga", 0.2519, 0.2541, 0.085], ["Ga", 0.0067, 0.4912, 0.0866], ["Ga", 0.2527, 0.7493, 0.0836], ["Ga", 0.5096, 0.9912, 0.0843], ["Ga", 0.7509, 0.251, 0.0839], ["Ga", 0.4981, 0.5009, 0.082], ["Ga", 0.7467, 0.7568, 0.0847], ["As", 0.1308, 0.3777, 0.0405], ["As", 0.3887, 0.1271, 0.0447], ["As", 0.1165, 0.867, 0.0413], ["As", 0.3776, 0.6348, 0.0367], ["As", 0.6226, 0.3662, 0.0388], ["As", 0.8778, 0.1337, 0.0394], ["As", 0.6437, 0.888, 0.0373], ["As", 0.8753, 0.6165, 0.0495], ["Ga", 0.0207, 0.24, 0.9976], ["Ga", 0.2226, 0.0348, 0.0175], ["Ga", 0.9988, 0.7028, 0.001], ["Ga", 0.2237, 0.527, 0.9978], ["Ga", 0.5231, 0.213, 0.9955], ["Ga", 0.7522, 0.0406, 0.9888], ["Ga", 0.5299, 0.7524, 0.9969], ["Ga", 0.7446, 0.5133, 0.0051], ["O", 0.4051, 0.6271, 0.8731], ["O", 0.8487, 0.0201, 0.946], ["La", 0.5572, 0.1883, 0.8886], ["O", 0.7975, 0.3546, 0.724], ["La", 0.5047, 0.4728, 0.6907], ["La", 0.8644, 0.0925, 0.8778], ["Si", 0.5091, 0.5278, 0.8639], ["O", 0.0049, 0.306, 0.9482], ["O", 0.8878, 0.3715, 0.5424], ["O", 0.6802, 0.1624, 0.6529], ["La", 0.0398, 0.9382, 0.9463], ["La", 0.3201, 0.5242, 0.5989], ["O", 0.0644, 0.0943, 0.4589], ["La", 0.1761, 0.2811, 0.9146], ["La", 0.0469, 0.7894, 0.7697], ["O", 0.8802, 0.8023, 0.8171], ["La", 0.3857, 0.667, 0.7929], ["Si", 0.953, 0.7678, 0.8578], ["O", 0.4575, 0.4006, 0.8795], ["La", 0.8913, 0.2499, 0.6616], ["O", 0.1481, 0.9745, 0.7944], ["La", 0.8815, 0.8524, 0.5229], ["La", 0.3442, 0.9657, 0.7623], ["O", 0.2031, 0.0558, 0.712], ["La", 0.209, 0.9681, 0.8602], ["La", 0.6111, 0.6401, 0.6025], ["O", 0.6595, 0.6051, 0.6718], ["O", 0.0067, 0.4514, 0.4699], ["O", 0.5467, 0.056, 0.5842], ["La", 0.2195, 0.2731, 0.6709], ["La", 0.5978, 0.1058, 0.5165], ["O", 0.0711, 0.247, 0.6259], ["O", 0.2416, 0.7636, 0.7491], ["O", 0.3961, 0.1559, 0.7574], ["O", 0.3711, 0.9065, 0.6875], ["O", 0.1382, 0.623, 0.4384], ["O", 0.2789, 0.7801, 0.4782], ["La", 0.7457, 0.6284, 0.8131], ["La", 0.7357, 0.9994, 0.6074], ["O", 0.6224, 0.6145, 0.9873], ["O", 0.7644, 0.2624, 0.887], ["O", 0.1769, 0.1954, 0.5358], ["La", 0.934, 0.8636, 0.6675], ["O", 0.5467, 0.5245, 0.8174], ["La", 0.5174, 0.2449, 0.6125], ["O", 0.578, 0.9628, 0.7493], ["O", 0.9529, 0.6453, 0.5215], ["O", 0.2841, 0.0691, 0.6385], ["O", 0.1357, 0.1205, 0.982], ["O", 0.3918, 0.0566, 0.8811], ["O", 0.7171, 0.8707, 0.6586], ["O", 0.5698, 0.2344, 0.8224], ["O", 0.8092, 0.5183, 0.9552], ["O", 0.622, 0.1348, 0.4456], ["O", 0.5724, 0.8146, 0.5608], ["La", 0.5155, 0.7513, 0.4985], ["La", 0.274, 0.6966, 0.6853], ["La", 0.0434, 0.127, 0.7609], ["O", 0.141, 0.2681, 0.7997], ["Si", 0.2507, 0.9796, 0.6748], ["O", 0.7295, 0.7398, 0.4794], ["La", 0.2003, 0.6351, 0.9017], ["O", 0.0943, 0.4415, 0.8814], ["La", 0.7381, 0.3066, 0.7932], ["O", 0.4568, 0.283, 0.9522], ["O", 0.6659, 0.2929, 0.5597], ["O", 0.2925, 0.49, 0.6694], ["O", 0.3627, 0.8574, 0.8246], ["O", 0.9463, 0.9274, 0.7328], ["O", 0.0823, 0.7164, 0.8446], ["La", 0.8201, 0.5189, 0.4872], ["O", 0.6216, 0.558, 0.8933], ["O", 0.1174, 0.6294, 0.9742], ["La", 0.8807, 0.4261, 0.8992], ["O", 0.4819, 0.9612, 0.4773], ["O", 0.1421, 0.6029, 0.5778], ["O", 0.8958, 0.8924, 0.4485], ["O", 0.2817, 0.4154, 0.531], ["O", 0.8119, 0.4144, 0.615], ["La", 0.8437, 0.5534, 0.7101], ["O", 0.0844, 0.1097, 0.8946], ["La", 0.7416, 0.7083, 0.9333], ["O", 0.9651, 0.8893, 0.8823], ["La", 0.4006, 0.3213, 0.7961], ["O", 0.9244, 0.0481, 0.6328], ["O", 0.4431, 0.2674, 0.676], ["O", 0.7126, 0.5154, 0.5508], ["La", 0.4144, 0.9028, 0.6005], ["O", 0.038, 0.9861, 0.5326], ["O", 0.6189, 0.7823, 0.8295], ["La", 0.503, 0.4268, 0.5158], ["O", 0.4167, 0.2299, 0.5326], ["O", 0.9138, 0.7811, 0.9641], ["O", 0.8712, 0.7963, 0.5911], ["O", 0.199, 0.8342, 0.9144], ["O", 0.455, 0.5987, 0.5438], ["O", 0.0447, 0.2604, 0.7081], ["La", 0.7196, 0.9437, 0.7986], ["O", 0.2774, 0.5038, 0.799], ["La", 0.1085, 0.0678, 0.5945], ["La", 0.9452, 0.1949, 0.5054], ["Si", 0.7695, 0.3902, 0.5693], ["O", 0.6676, 0.0075, 0.8656], ["O", 0.7873, 0.0499, 0.5329], ["O", 0.3051, 0.2992, 0.5965], ["Si", 0.287, 0.2791, 0.5484], ["O", 0.4187, 0.704, 0.6298], ["O", 0.5683, 0.5489, 0.4658], ["O", 0.7913, 0.2979, 0.4701], ["O", 0.1571, 0.8823, 0.6574], ["La", 0.6003, 0.7866, 0.7056], ["O", 0.2744, 0.9523, 0.5591], ["O", 0.9772, 0.5915, 0.7625], ["O", 0.3922, 0.3832, 0.4458], ["O", 0.6231, 0.1154, 0.969], ["O", 0.4455, 0.6495, 0.724], ["O", 0.8424, 0.124, 0.8033], ["La", 0.4847, 0.4767, 0.9483], ["O", 0.8739, 0.664, 0.8788], ["O", 0.549, 0.3541, 0.7482], ["O", 0.2815, 0.4798, 0.9482], ["O", 0.7337, 0.6979, 0.7488], ["O", 0.9669, 0.6561, 0.6644], ["O", 0.5165, 0.4579, 0.6159], ["La", 0.0779, 0.4549, 0.8068], ["La", 0.2192, 0.9881, 0.4974], ["La", 0.1443, 0.5765, 0.507], ["O", 0.5402, 0.7913, 0.9438], ["La", 0.5649, 0.1671, 0.7175], ["O", 0.8533, 0.4432, 0.8273], ["La", 0.9508, 0.6071, 0.5958], ["La", 0.4998, 0.8708, 0.8778]]}, "structure_after_r2scan": {"lattice_angstrom": [[11.336, 0.0, 0.0], [0.0, 11.336, 0.0], [0.0, 0.0, 33.605]], "sites_fractional": [["Ga", 0.9856, 0.9964, 0.4199], ["Ga", 0.2912, 0.289, 0.4128], ["Ga", 0.0275, 0.5104, 0.4191], ["Ga", 0.2345, 0.7398, 0.4234], ["Ga", 0.5179, 0.0111, 0.4246], ["Ga", 0.7278, 0.2319, 0.4217], ["Ga", 0.4925, 0.4857, 0.4214], ["Ga", 0.7736, 0.7836, 0.4265], ["As", 0.129, 0.3732, 0.3767], ["As", 0.3773, 0.119, 0.3811], ["As", 0.1248, 0.8771, 0.3805], ["As", 0.3788, 0.6297, 0.3818], ["As", 0.6257, 0.3744, 0.3789], ["As", 0.8684, 0.1265, 0.3785], ["As", 0.6279, 0.8754, 0.3813], ["As", 0.8728, 0.6257, 0.3837], ["Ga", 0.9972, 0.246, 0.3371], ["Ga", 0.2475, 0.9991, 0.3378], ["Ga", 0.9991, 0.7488, 0.3392], ["Ga", 0.2553, 0.5059, 0.3373], ["Ga", 0.5009, 0.2493, 0.3374], ["Ga", 0.7486, 0.9996, 0.3372], ["Ga", 0.5026, 0.7507, 0.3384], ["Ga", 0.7516, 0.5027, 0.3385], ["As", 0.125, 0.125, 0.2952], ["As", 0.375, 0.375, 0.2952], ["As", 0.125, 0.625, 0.2952], ["As", 0.375, 0.875, 0.2952], ["As", 0.625, 0.125, 0.2952], ["As", 0.875, 0.375, 0.2952], ["As", 0.625, 0.625, 0.2952], ["As", 0.875, 0.875, 0.2952], ["Ga", 0.0, 0.0, 0.253], ["Ga", 0.25, 0.25, 0.253], ["Ga", 0.0, 0.5, 0.253], ["Ga", 0.25, 0.75, 0.253], ["Ga", 0.5, 0.0, 0.253], ["Ga", 0.75, 0.25, 0.253], ["Ga", 0.5, 0.5, 0.253], ["Ga", 0.75, 0.75, 0.253], ["As", 0.125, 0.375, 0.2108], ["As", 0.375, 0.125, 0.2108], ["As", 0.125, 0.875, 0.2108], ["As", 0.375, 0.625, 0.2108], ["As", 0.625, 0.375, 0.2108], ["As", 0.875, 0.125, 0.2108], ["As", 0.625, 0.875, 0.2108], ["As", 0.875, 0.625, 0.2108], ["Ga", 0.0, 0.25, 0.1687], ["Ga", 0.25, 0.0, 0.1687], ["Ga", 0.0, 0.75, 0.1687], ["Ga", 0.25, 0.5, 0.1687], ["Ga", 0.5, 0.25, 0.1687], ["Ga", 0.75, 0.0, 0.1687], ["Ga", 0.5, 0.75, 0.1687], ["Ga", 0.75, 0.5, 0.1687], ["As", 0.125, 0.125, 0.1265], ["As", 0.375, 0.375, 0.1265], ["As", 0.125, 0.625, 0.1265], ["As", 0.375, 0.875, 0.1265], ["As", 0.625, 0.125, 0.1265], ["As", 0.875, 0.375, 0.1265], ["As", 0.625, 0.625, 0.1265], ["As", 0.875, 0.875, 0.1265], ["Ga", 0.9945, 0.0018, 0.0836], ["Ga", 0.2497, 0.2552, 0.0848], ["Ga", 0.0044, 0.4926, 0.0862], ["Ga", 0.2502, 0.7504, 0.0834], ["Ga", 0.5068, 0.9929, 0.0839], ["Ga", 0.7503, 0.2505, 0.084], ["Ga", 0.4959, 0.5018, 0.0815], ["Ga", 0.7458, 0.7564, 0.0843], ["As", 0.1242, 0.3747, 0.0405], ["As", 0.3824, 0.1274, 0.0446], ["As", 0.1125, 0.865, 0.0412], ["As", 0.3691, 0.6312, 0.0369], ["As", 0.6192, 0.3642, 0.0402], ["As", 0.8712, 0.1282, 0.0399], ["As", 0.6368, 0.8841, 0.0374], ["As", 0.8688, 0.6132, 0.0491], ["Ga", 0.0097, 0.2372, 0.9981], ["Ga", 0.2164, 0.0351, 0.0166], ["Ga", 0.9906, 0.7045, 0.0015], ["Ga", 0.2124, 0.5241, 0.997], ["Ga", 0.5179, 0.2148, 0.9963], ["Ga", 0.7415, 0.0334, 0.9895], ["Ga", 0.5186, 0.7483, 0.9972], ["Ga", 0.7346, 0.5117, 0.0046], ["O", 0.3816, 0.6204, 0.8726], ["O", 0.833, 0.0128, 0.946], ["La", 0.5332, 0.179, 0.8884], ["O", 0.7506, 0.3132, 0.7231], ["La", 0.4674, 0.4591, 0.6908], ["La", 0.8382, 0.0783, 0.8765], ["Si", 0.4852, 0.5202, 0.863], ["O", 0.9857, 0.3033, 0.9496], ["O", 0.8648, 0.3645, 0.5412], ["O", 0.6456, 0.1408, 0.6495], ["La", 0.0269, 0.9371, 0.9451], ["La", 0.2904, 0.5156, 0.5979], ["O", 0.0596, 0.092, 0.4559], ["La", 0.1538, 0.2763, 0.914], ["La", 0.013, 0.7791, 0.7676], ["O", 0.8522, 0.7956, 0.8168], ["La", 0.3559, 0.6572, 0.7922], ["Si", 0.9283, 0.7592, 0.8567], ["O", 0.4363, 0.3931, 0.8793], ["La", 0.8563, 0.2234, 0.658], ["O", 0.1174, 0.9663, 0.7914], ["La", 0.8587, 0.8443, 0.5194], ["La", 0.3152, 0.9561, 0.7585], ["O", 0.1697, 0.0452, 0.7086], ["La", 0.1852, 0.962, 0.8567], ["La", 0.5924, 0.6359, 0.6057], ["O", 0.6286, 0.5782, 0.6726], ["O", 0.9968, 0.4514, 0.4687], ["O", 0.5153, 0.0463, 0.5787], ["La", 0.1864, 0.2556, 0.6664], ["La", 0.5788, 0.1087, 0.5137], ["O", 0.0374, 0.2146, 0.622], ["O", 0.2078, 0.7499, 0.748], ["O", 0.3679, 0.1438, 0.7557], ["O", 0.3336, 0.8902, 0.6848], ["O", 0.1331, 0.6212, 0.4361], ["O", 0.2712, 0.7854, 0.4741], ["La", 0.7169, 0.62, 0.8129], ["La", 0.6985, 0.9747, 0.6025], ["O", 0.61, 0.6108, 0.9881], ["O", 0.7418, 0.2522, 0.8841], ["O", 0.1511, 0.1807, 0.5352], ["La", 0.8948, 0.8422, 0.6657], ["O", 0.521, 0.5169, 0.8165], ["La", 0.4912, 0.2349, 0.6093], ["O", 0.554, 0.9535, 0.7449], ["O", 0.9348, 0.6418, 0.5187], ["O", 0.2508, 0.0507, 0.635], ["O", 0.126, 0.1195, 0.9823], ["O", 0.3703, 0.0473, 0.8796], ["O", 0.6646, 0.8281, 0.649], ["O", 0.5416, 0.2196, 0.8218], ["O", 0.7924, 0.5152, 0.9541], ["O", 0.6163, 0.1297, 0.4418], ["O", 0.5505, 0.8008, 0.5602], ["La", 0.4943, 0.7478, 0.497], ["La", 0.242, 0.6839, 0.6849], ["La", 0.0112, 0.1188, 0.7583], ["O", 0.109, 0.2593, 0.7964], ["Si", 0.2148, 0.965, 0.6721], ["O", 0.7139, 0.7369, 0.4748], ["La", 0.1781, 0.6284, 0.9002], ["O", 0.0692, 0.4335, 0.8806], ["La", 0.7101, 0.2924, 0.7948], ["O", 0.4515, 0.2826, 0.953], ["O", 0.6392, 0.2906, 0.5542], ["O", 0.26, 0.478, 0.6678], ["O", 0.3346, 0.8498, 0.8228], ["O", 0.9051, 0.9124, 0.7304], ["O", 0.0556, 0.7059, 0.8425], ["La", 0.8042, 0.5094, 0.4866], ["O", 0.5992, 0.5546, 0.8916], ["O", 0.1079, 0.6292, 0.9748], ["La", 0.8566, 0.4171, 0.8977], ["O", 0.4683, 0.9601, 0.474], ["O", 0.1132, 0.5948, 0.5765], ["O", 0.8879, 0.8879, 0.4447], ["O", 0.2455, 0.4046, 0.5299], ["O", 0.7812, 0.3897, 0.6143], ["La", 0.8133, 0.5253, 0.7087], ["O", 0.064, 0.1015, 0.895], ["La", 0.7295, 0.7083, 0.9335], ["O", 0.9424, 0.8787, 0.8823], ["La", 0.3694, 0.3071, 0.7956], ["O", 0.8839, 0.0228, 0.6314], ["O", 0.4173, 0.2563, 0.6727], ["O", 0.6993, 0.5156, 0.5522], ["La", 0.3877, 0.8892, 0.5997], ["O", 0.0133, 0.9796, 0.5275], ["O", 0.5887, 0.7768, 0.8254], ["La", 0.4712, 0.428, 0.5185], ["O", 0.3876, 0.2248, 0.5306], ["O", 0.9013, 0.7789, 0.9651], ["O", 0.8486, 0.7873, 0.5877], ["O", 0.1788, 0.8268, 0.9117], ["O", 0.3938, 0.6025, 0.5335], ["O", 0.0109, 0.2508, 0.7039], ["La", 0.6915, 0.9364, 0.796], ["O", 0.2508, 0.4925, 0.7996], ["La", 0.072, 0.0351, 0.5933], ["La", 0.9371, 0.1872, 0.5049], ["Si", 0.7447, 0.3821, 0.5677], ["O", 0.6437, 0.9962, 0.8662], ["O", 0.7595, 0.0375, 0.5323], ["O", 0.2752, 0.2894, 0.5956], ["Si", 0.2573, 0.2694, 0.5475], ["O", 0.3929, 0.6901, 0.6289], ["O", 0.5629, 0.5357, 0.4675], ["O", 0.7905, 0.2893, 0.4672], ["O", 0.1172, 0.8691, 0.6557], ["La", 0.5727, 0.7686, 0.7061], ["O", 0.2447, 0.9264, 0.5578], ["O", 0.9527, 0.5768, 0.7582], ["O", 0.3832, 0.3783, 0.4441], ["O", 0.614, 0.1125, 0.9713], ["O", 0.4139, 0.6403, 0.7231], ["O", 0.8173, 0.1112, 0.8027], ["La", 0.4713, 0.4763, 0.9475], ["O", 0.8495, 0.6556, 0.8781], ["O", 0.5067, 0.3499, 0.7476], ["O", 0.2668, 0.4751, 0.9478], ["O", 0.7109, 0.6758, 0.7466], ["O", 0.9208, 0.6358, 0.6613], ["O", 0.4869, 0.4499, 0.6026], ["La", 0.0506, 0.4473, 0.8045], ["La", 0.2066, 0.985, 0.4965], ["La", 0.1343, 0.5802, 0.5069], ["O", 0.5281, 0.7879, 0.9442], ["La", 0.5445, 0.1627, 0.7152], ["O", 0.8265, 0.4361, 0.8257], ["La", 0.9211, 0.5954, 0.5916], ["La", 0.4751, 0.8609, 0.8762]]}, "definitions": "The barrier for holes is the channel's valence edge less the insulator's, and that for electrons is the insulator's conduction edge less the channel's. By our own rule, the glass's valence edge passes over one filled level for every 20 anions, which in oxides usually puts it 0.2 to 0.7 eV under the highest, and with nitrogen can put it further. Its conduction edge passes over up to as many empty levels that are spread over fewer than ten atoms.", "run_times": ["r²SCAN and HSE06 on the channel's crystal in our DFT code (8 atoms): 46 s on 16 vCPUs (Intel Xeon).", "melt, quench and vibrations of the glass with PET-MAD, 6 runs (97 atoms): 786 to 857 s each on 4 vCPUs (Intel Xeon).", "r²SCAN relaxation of the glass in our DFT code, 6 runs (97 atoms): 129 to 767 s each on 16 vCPUs (AMD EPYC, Intel Xeon).", "levels of the glass in our DFT code, once with HSE06 and twice with dielectric-dependent PBE0, 6 runs (97 atoms): 252 to 488 s each on 16 vCPUs (AMD EPYC, Intel Xeon).", "melt and quench of the insulator on the channel with PET-MAD, 10 runs (220 atoms): 1,036 to 1,481 s each on 16 vCPUs (AMD EPYC).", "r²SCAN relaxation of the stack in our DFT code, 10 runs (220 atoms): 282 to 571 s each on 16 vCPUs (AMD EPYC, Intel Xeon)."]}